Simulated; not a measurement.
{"formula": "ScPO4", "space_group": "I4_1/amd", "property": "the electronic and static permittivities, Born charges and optical vibrations at Γ", "method": {"name": "the dielectric response, starting from the crystal as relaxed in RPBE", "program": "our DFT code", "run_in": "RPBE", "as_run": ["Our DFT code calculated the response to a field and the vibrations at Γ by perturbation theory in RPBE, for the relaxed crystal."], "by_quantity": ["birefringence: RPBE, of the electrons alone, at long wavelengths; in size", "refractive index: RPBE, of the electrons alone, at long wavelengths"], "in_general": "Perturbation theory gives the electronic permittivity and, except in most magnets, the Born charges. Where it can't take the ground state's functional, another stands in. Harmonic vibrations give the ions' part. Against measurements, r²SCAN's electronic permittivity was typically 5% off (HSE06's 2%), at worst 31% high or 66% low, and the top frequency 3%. Across 120 crystals, r²SCAN's static permittivity was typically 4% off below 20, and 21% above. Our DFT code gives the electrons' response and force constants. A repeat uses VASP. Our own scripts take slopes where runs give only forces or Berry phases, impose symmetry and sum rules, find the modes, and apply Gonze and Lee's formulas."}, "notes": ["Our DFT code calculated the response to a field and the vibrations at Γ by perturbation theory in RPBE, for the relaxed crystal."], "structure": {"origin_choice": 2, "cell": {"a": 6.771, "c": 5.845}, "sites": [["Sc", "4a", 0, 0.75, 0.125], ["P", "4b", 0, 0.25, 0.375], ["O", "16h", 0, 0.0725, 0.2047]], "relaxed_in": "RPBE", "starting_structure": "a measured one from the Crystallography Open Database"}, "values": {"electronic_permittivity": 3.77, "static_permittivity": 13.9, "refractive_index": 1.942, "birefringence": 0.173, "lowest_optical_vibration_at_Γ_in_cm⁻¹": 132, "highest_vibration_at_Γ_without_the_longitudinal_shift_in_cm⁻¹": 1013, "highest_vibration_at_Γ_with_the_longitudinal_shift_in_cm⁻¹": 1130}, "notes_on_the_results": {"notes": ["Electronic permittivity ε∞, with the ions held: 3.54 in the plane of a and b and 4.23 along c, with a mean of 3.77. Well below the gap and above the vibrations, the mean gives a refractive index of 1.942, and the birefringence is 0.173, with the higher index for a field along c.", "Born charges in e, as means over directions: Sc +4.05, P +3.83 (principal values +3.33, +3.33 and +4.84), O −1.97 (principal values −3.00, −1.91 and −1.00).", "Static permittivity, with the ions free and the cell held: 13.2 in the plane of a and b and 15.2 along c, with a mean of 13.9. Of the 10.1 that the ions add to the mean, 5.59 comes from the vibration at 217 cm⁻¹ (kinetic energy 68% Sc and 24% O) and 3.28 from that at 295 cm⁻¹ (60% Sc and 39% O). The polar vibrations' mean frequency, weighted by what each adds and taken over inverse squares, is 252 cm⁻¹.", "Optical vibrations at Γ, without the longitudinal shift, run from 132 to 1013 cm⁻¹, and number 33. The lowest one's kinetic energy is 100% O, and the highest one's 61% O and 38% P. With the field that a long polar wave brings, the highest frequency in any direction is 1130 cm⁻¹, and that vibration's kinetic energy is 52% O and 48% P."]}, "run_times": {"this_calculation": ["Our DFT code, RPBE DFPT Γ-point phonons, permittivity and Born charges with their ground state (12 atoms, 4×4×4 k-mesh, further k-points of its own for the field's response): 19 s on 4 vCPUs (AMD EPYC)."]}}